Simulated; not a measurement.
{"formula": "Ti5TaFe6", "space_group": "Cmmm", "property": "Bader charges", "method": {"name": "r²SCAN, with Bader's analysis of the density", "program": "our DFT code", "known_error": "In our tests on over 100 crystals, our DFT code's and VASP's mean charges of an element differed by 0.01 e in the median, and by about 0.3 e at most, in perchlorates, where our DFT code's match a calculation with all the electrons."}, "notes": ["Sites are numbered by element in the order of the structure's list, and are given only where an element's atoms differ by 0.05 e or more.", "A Bader charge is not an oxidation state: in a salt it's usually smaller, and in an alloy it also counts how the atoms share the space.", "Our own script averages the atoms' charges, and gives any maximum of the density on a bond between two like atoms of a non-metal or metalloid to those atoms.", "Electrons between the atoms, as in an electride, count as an atom's unless the density has a maximum there.", "The values leave out spin–orbit coupling.", "The remaining notes are on the crystal's structure and ground state.", "r²SCAN puts the magnetic metals Cr, Fe and Co too low in energy beside many of their compounds, so one that has been made can seem unstable, most of all where that element is among its competing phases.", "r²SCAN can give a metal moments that are too large, or that the real one lacks, and can choose the wrong order."], "caution": "The crystal's structure or ground state is in some doubt; see the notes after the results.", "values": {"mean_charges_e": {"Ti": 1.29, "Ta": 0.75, "Fe": -1.2}, "charges_of_unlike_sites_e": {"Fe1": -1.15, "Fe2": -1.22}, "mean_basin_volumes_Å3": {"Ti": 9.7, "Ta": 14.6, "Fe": 15.8}}, "structure": {"cell": {"a": 4.207, "b": 12.616, "c": 5.948}, "sites": [["Ti", "2a", 0, 0, 0], ["Ti", "4i", 0, 0.3331, 0], ["Ti", "4j", 0, 0.3316, 0.5], ["Ta", "2d", 0, 0, 0.5], ["Fe", "4l", 0, 0.5, 0.2494], ["Fe", "8n", 0, 0.1667, 0.2493]], "relaxed_in": "r²SCAN", "starting_structure": "a calculated one from the Alexandria database"}, "ground_state": {"method": "r²SCAN", "program": "our DFT code", "energy_above_hull_meV_per_atom": 20, "magnetic_order": "ferrimagnetic", "kind_of_order_is_decided_in_this_method": false}, "notes_on_the_results": {"notes": ["The remaining notes are on the crystal's structure and ground state.", "The magnetic order is undecided, since the lowest states are too close to rank with confidence."]}, "run_times": {"this_property": ["Our DFT code, r²SCAN single point with Bader charges (12 atoms, 540 k-points, spin-polarised): 67 s on 16 vCPUs (AMD EPYC)."]}}